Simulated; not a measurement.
{"formula": "La2AgAu", "space_group": "Pmc2_1", "property": "orbital make-up of the electronic states", "method": {"name": "r²SCAN, with Löwdin's projections of the states", "program": "our DFT code", "known_error": "In our tests on 61 crystals, our DFT code and VASP agreed within 0.05 eV on a centre and 1 point on a share nine times in ten, but another choice of orbitals often changes a share by 10 to 60% of itself, and typically moves a centre by 0.1 eV, or by 0.3 for an early metal's d and 0.7 for a metal's p."}, "notes": ["Our DFT code projects the states on free atoms' orbitals, made orthogonal by Löwdin's method, and our own script averages over energy, so counts and shares are approximate.", "A shell's centre is the mean energy of the middle 80% of its filled states, over all its element's atoms, and its marks are the means around their 10% and 90% points. Its count includes its share of the bonds, so a formally empty shell has one too.", "Energies are from the Fermi level, and states are counted down to −12 eV, or −17 for La 5d. A shell may have gaps between its marks, so its centre is a mean and needn't be a level. Weight in a distant band can pull a mark far out, and the centre too.", "Densities of states are of both spins, and are converged to about 5%, except beside narrow peaks and in dips. Those at the Fermi level are averaged over about 0.1 eV, so beside a steep edge they take in its tail.", "The rest of the states lies in shells that aren't named, such as most elements' outer s, or in no orbital, as between the atoms. Most metals' empty p shells aren't projected on, so their neighbours' counts and shares take in part of that weight.", "The d shell of La is wide enough to take in part of the neighbours' states, so its weight in the filled states and at the Fermi level can be too high.", "The f shell of La is empty in the free atom, so its count is mixed in from other states, and its weight in the filled states and at the Fermi level depends much on the projection.", "These states are calculated without spin–orbit coupling, which would split Au 5d."], "values": {"filled_shells": {"La 5d": {"electrons_per_atom": 2.2, "centre_eV": -1.87, "lower_mark_eV": -5.4, "upper_mark_eV": -0.2}, "La 4f": {"electrons_per_atom": 0.1, "centre_eV": -2.0, "lower_mark_eV": -5.4, "upper_mark_eV": -0.1}, "Ag 4d": {"electrons_per_atom": 9.7, "centre_eV": -5.33, "lower_mark_eV": -5.8, "upper_mark_eV": -4.6}, "Au 5d": {"electrons_per_atom": 9.5, "centre_eV": -5.0, "lower_mark_eV": -5.7, "upper_mark_eV": -4.5}}, "states_at_the_fermi_level_per_eV_per_atom": 0.62, "mean_states_per_eV_per_atom_in_ranges_from_the_fermi_level": {"−1.5 to 0 eV": 0.65, "−0.3 to 0 eV": 0.83, "0 to 0.3 eV": 0.81, "0 to 1.5 eV": 1.3}, "shares_at_the_fermi_level_percent": {"La 5d": 69, "La 4f": 8, "Au 5d": 2, "Ag 4d": 1, "the rest": 20}, "states_at_the_fermi_level_per_eV_per_atom_of_its_element": {"La 5d": 0.85, "La 4f": 0.1, "Ag 4d": 0.035, "Au 5d": 0.046}}, "structure": {"cell": {"a": 4.916, "b": 5.941, "c": 7.693}, "sites": [["La", "2a", 0, 0.1011, 0], ["La", "2b", 0.5, 0.3801, 0.3697], ["Ag", "2a", 0, 0.3989, 0.6509], ["Au", "2b", 0.5, 0.1189, 0.7265]], "relaxed_in": "r²SCAN", "starting_structure": "a calculated one from the Open Quantum Materials Database"}, "ground_state": {"method": "r²SCAN", "program": "our DFT code", "energy_above_hull_meV_per_atom": 0, "magnetic_order": "none"}, "notes_on_the_results": {"notes": ["Within 1.5 eV of the Fermi level the density of states, per eV and atom and averaged over about 0.1 eV, is highest (1.71) at +1.05 eV. Within 1.5 eV of the Fermi level it is lowest (0.16) at the lower end of that range."]}, "run_times": {"this_property": ["Our DFT code, r²SCAN single point with density of states (8 atoms, 210 k-points, 1,386-point k-mesh for the density of states): 59 s on 16 vCPUs (AMD EPYC)."]}}